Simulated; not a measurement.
{"formula": "CaPdZn", "space_group": "C2/m", "property": "relaxed structure and formation energy", "method": {"name": "r²SCAN", "program": "dft", "known_error": "On alloys and other crystals with few anions or none in our tests, it missed measured formation enthalpies by 0.05 eV per atom and volumes by 1.5% on average. Its competing phases and elements may have used any of our builds. Put on one zero, their energies agreed within 0.13 meV per atom in nine of ten, but about one magnetic run in fifty ended in another state."}, "notes": ["A learned potential took the relaxation's first steps, and DFT finished it. No distortion of lower symmetry was looked for, except any that an order of spins or orbitals brings, so the crystal may be unstable against one.", "The hull is built from a list of measured and predicted phases of these elements, in the same method. Most of those were relaxed by a learned potential and then loosely by DFT, which in a few left the potential's cell as it was.", "In our tests the cohesive energies of 22 transition metals missed by 0.4 eV per atom on average, and a compound carries its elements' errors in proportion.", "The states at the Fermi level are averaged over about 0.1 eV.", "The formation energy is relative to fcc Ca, fcc Pd (ferromagnetic in r²SCAN, unlike the real metal; the moments lower that metal by about 10 meV per Pd atom) and hcp Zn."], "values": {"formation_energy_eV_per_atom": -0.599, "energy_above_hull_meV_per_atom": 43, "cohesive_energy_eV_per_atom": 3.15, "band_gap_eV": 0.0, "states_at_fermi_level_per_eV_per_atom": 0.4, "unenhanced_sommerfeld_coefficient_mJ_per_K2_per_mol_of_atoms": 0.94, "density_g_per_cm3": 5.81, "volume_Å3_per_atom": 20.18, "magnetic_order": "none", "dimensions_of_bonding": 3, "is_polar": false, "nearest_neighbours_Å": {"Pd–Zn": 2.55, "Ca–Pd": 3.03}, "neighbours": {"Ca": "6 Pd at 3.03 to 3.40 Å, 6 Zn at 3.11 to 3.27 Å and 4 Ca (1 at 3.56, 1 at 3.74 and 2 at 3.75 Å)", "Pd": "3 Zn (2 at 2.55 and 1 at 2.62 Å), 1 Pd at 2.77 Å and 6 Ca at 3.03 to 3.40 Å", "Zn": "3 Pd (2 at 2.55 and 1 at 2.62 Å), 1 Zn at 2.75 Å and 6 Ca at 3.11 to 3.27 Å"}, "lowest_mixture_of_other_formulas": [{"formula": "Ca2Pd2Zn", "space_group": "Immm", "share_of_atoms": 0.625, "formation_energy_eV_per_atom": -0.701, "structure_is_by_analogy": true}, {"formula": "CaPd2Zn3", "space_group": "P6/mmm", "share_of_atoms": 0.25, "formation_energy_eV_per_atom": -0.596, "structure_is_by_analogy": true}, {"formula": "CaZn2", "space_group": "Imma", "share_of_atoms": 0.125, "formation_energy_eV_per_atom": -0.318, "structure_is_from": "the Materials Project"}], "energy_above_that_mixture_meV_per_atom": 28}, "structure": {"cell": {"a": 10.302, "b": 4.376, "c": 7.09, "beta": 130.74}, "sites": [["Ca", "4i", 0.0552, 0, 0.3088], ["Pd", "4i", 0.3336, 0, 0.2747], ["Zn", "4i", 0.3333, 0, 0.9051]], "relaxed_in": "r²SCAN", "before_relaxation": {"source": "a calculated one from the Alexandria database", "space_group": "C2/m", "cell": {"a": 10.438, "b": 4.35, "c": 7.137, "beta": 129.65}, "sites": [["Ca", "4i", 0.0562, 0, 0.3106], ["Pd", "4i", 0.3363, 0, 0.2844], ["Zn", "4i", 0.3327, 0, 0.9069]]}}, "notes_on_the_results": {"notes": ["The crystal lies 43 meV per atom above another structure of this formula, one from the Materials Project in space group Pnma. That structure has a formation energy of −0.642 eV per atom and 19.9 Å³ per atom, and is listed with 12 atoms in its primitive cell. On its own mesh of k-points, that structure's gap is zero in r²SCAN.", "No lower state came from starting with parallel spins."]}, "run_times": {"relaxation_and_ground_state": ["The learned potential PET-MAD, first guess at the structure, which DFT may not use (6 atoms): 11 s on 4 vCPUs (AMD EPYC).", "r²SCAN single point, 5 runs (6 atoms): from 12 s (288 k-points, light settings) to 25 s (768 k-points) on 4 vCPUs (Intel Xeon), summing to 90 s.", "r²SCAN relaxation (6 atoms, 360 k-points, 5 steps): 19 s on 16 vCPUs (Intel Xeon).", "r²SCAN single point with band energies (6 atoms, 384 k-points, bands at 472 k-points): 14 s on 16 vCPUs (Intel Xeon).", "Together these used 16 vCPU-minutes."]}}